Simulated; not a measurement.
{"formula": "PbZr3O8", "space_group": "I-42m", "property": "quasiparticle band gap", "method": {"name": "G₀W₀ from r²SCAN, without phonons or spin–orbit coupling, but for the values that name the coupling", "program": "dft", "known_error": "In our tests on 47 oxides of early transition metals, G₀W₀ from r²SCAN was nearly always too wide: by 0.3 eV on average against ten band gaps, and by 1.2 against 37 edges of absorption. With Ti, V or Cr that is probably partly because our basis is incomplete."}, "notes": ["For the gap with spin–orbit coupling, each band edge is moved as the coupling moves it in r²SCAN.", "Excitons absorb light below this gap: by some tens of meV in a covalent semiconductor, by up to several tenths of an eV in an oxide, and by 1 to 4 eV where molecular ions or separate groups, such as NO₂⁻ or VO₄³⁻, hold them.", "The DFT code gives the quasiparticle levels, and our own scripts extrapolate them in plane waves and k-points and interpolate them onto a denser mesh of k-points.", "Coordinates of k are in the reciprocal axes of the conventional cell."], "values": {"band_gap_eV": 3.75, "gap_type": "indirect", "valence_top_at": "zone-boundary point k = (0, 0, 1)", "conduction_bottom_at": "Γ", "least_direct_gap_eV": 3.83, "least_direct_gap_at": "Γ", "numerical_error_eV": 0.06, "quasiparticle_weight_at_valence_top": 0.75, "quasiparticle_weight_at_conduction_bottom": 0.8, "gap_between_the_same_states_in_r²SCAN_eV": 2.67, "gap_between_the_same_states_with_bare_exchange_eV": 10.9, "band_gap_with_spin_orbit_eV": 3.76, "least_direct_gap_with_spin_orbit_eV": 3.86}, "structure": {"cell": {"a": 5.143, "c": 10.653}, "sites": [["Pb", "2a", 0, 0, 0], ["Zr", "2b", 0, 0, 0.5], ["Zr", "4d", 0, 0.5, 0.25], ["O", "8i", 0.2284, 0.2284, 0.3429], ["O", "8i", 0.2474, 0.2474, 0.0982]], "relaxed_in": "r²SCAN", "starting_structure": "a guess, made by putting other elements into another crystal's structure, and relaxing or resizing it with learned potentials"}, "ground_state": {"method": "r²SCAN", "program": "dft", "energy_above_hull_meV_per_atom": 45, "band_gap_eV": 2.67, "band_gap_with_spin_orbit_eV": 2.69, "magnetic_order": "none"}, "notes_on_the_results": {"notes": ["On 32 k-points, with the screening and the empty bands cut off at 100 eV, G₀W₀'s gap is an unconverged 3.61 eV. Extrapolating the mesh, from 16 and 32 points, changes that by 0.00 eV. Extrapolating the basis, by runs with harder PAW files and cutoffs of up to 260 eV on a coarser mesh, and by a remainder that is fitted to higher cutoffs in small cells, changes it by +0.14 eV. The numerical error is about ±0.06 eV, mostly from the basis.", "Spin–orbit coupling changes r²SCAN's gap by under 0.02 eV."]}, "run_times": {"this_property": ["G₀W₀@r²SCAN quasiparticle energies with their ground state, 6 runs (12 atoms): from 8 s (2×2×2 k-mesh, 369 bands, 100 eV screening cutoff) to 60 s (2×2×2 k-mesh, 1,394 bands, 260 eV screening cutoff) on 4 vCPUs (AMD EPYC), summing to 2.5 min.", "r²SCAN single point with band energies (12 atoms, 75 k-points, bands at 6 k-points): 6 s on 4 vCPUs (AMD EPYC).", "r²SCAN+SOC single point with band energies (12 atoms, 75 k-points, with a search for the band edges over many further k-points): 12 s on 16 vCPUs (AMD EPYC).", "Together these used 13 vCPU-minutes."]}}